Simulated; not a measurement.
{"formula": "HfTiMnIn", "space_group": "P4mm", "property": "electric field gradients and quadrupole couplings", "method": {"name": "r²SCAN", "program": "dft", "known_error": "In our tests on 74 crystals, none a known magnet or with a U, 83 quadrupole couplings lay typically 10% from the measured ones, but small ones can be far off, and in four salts with nearly degenerate d orbitals Fe's Mössbauer splittings were mostly 1.6 to 3 times too large."}, "notes": ["The gradients are for atoms at rest. Vzz is the tensor's principal value of largest size. A coupling is the size of eQVzz/h, for the isotope's tabulated quadrupole moment Q (Stone, IAEA, INDC(NDS)-0833, 2021).", "Spin–orbit coupling is left out, which can move the gradients at and beside Hf and In. In our tests it moved some heavy elements' by next to nothing, and Bi's in Bi₂Se₃ by over half.", "The gradients are those of the magnetic state, whose order, uneven filling of the orbitals or slight distortion can give a site a gradient or an asymmetry that the structure's symmetry forbids. Where it makes a site's atoms differ, the largest is given. An NQR line leaves out the hyperfine field of that order, which would split it.", "The remaining notes are on the crystal's structure and ground state.", "r²SCAN can give a metal moments that are too large, or that the real one lacks, and can choose the wrong order."], "caution": "Some of these results are doubtful; see the notes after them.", "values": {"sites": {"Hf": {"Vzz_1e21_V_per_m2": 1.5, "asymmetry": 0.0, "isotope": "177Hf", "quadrupole_coupling_size_MHz": 122, "highest_NQR_line_MHz": 26.2}, "Ti": {"Vzz_1e21_V_per_m2": 2.07, "asymmetry": 0.0, "isotope": "49Ti", "quadrupole_coupling_size_MHz": 12.3, "highest_NQR_line_MHz": 2.65}, "Mn": {"Vzz_1e21_V_per_m2": 2.52, "asymmetry": 0.0, "isotope": "55Mn", "quadrupole_coupling_size_MHz": 20.1, "highest_NQR_line_MHz": 6.03}, "In": {"Vzz_1e21_V_per_m2": -6.1, "asymmetry": 0.0, "Vzz_axis": "along c (towards a neighbouring Mn)", "isotope": "115In", "quadrupole_coupling_size_MHz": 114, "highest_NQR_line_MHz": 19.0}}}, "structure": {"cell": {"a": 3.255, "c": 6.841}, "sites": [["Hf", "1a", 0, 0, 0], ["Ti", "1a", 0, 0, 0.4263], ["Mn", "1b", 0.5, 0.5, 0.2414], ["In", "1b", 0.5, 0.5, 0.6941]], "relaxed_in": "r²SCAN", "starting_structure": "a calculated one from the Alexandria database"}, "ground_state": {"method": "r²SCAN", "program": "dft", "energy_above_hull_meV_per_atom": 62, "magnetic_order": "ferrimagnetic"}, "notes_on_the_results": {"notes": ["By Löwdin's projections, In's p orbital along the axis of Vzz holds 0.98 electrons, and the two across it 0.82 each on average. These counts move charge from anions to cations, so they compare only between sites with like neighbours, and to about 0.03 electron. In our tests an imbalance of under 0.2 electron followed the gradient poorly.", "At Hf, Ti and Mn, a coarser mesh of k-points may change the gradient by up to a quarter, or by 0.04 × 10²¹ V/m² where it is small."]}, "run_times": {"this_property": ["r²SCAN single point with electric field gradients, 2 runs (4 atoms, spin-polarised): 62 s (5,184 k-points) and 2.5 min (13,750 k-points) on 16 vCPUs (AMD EPYC).", "r²SCAN single point (4 atoms, 2,800 k-points, spin-polarised): 2.2 min on 4 vCPUs (AMD EPYC).", "Together these used 65 vCPU-minutes."]}}